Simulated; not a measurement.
{"formula": "BaCa2ZnF8", "space_group": "P-1", "property": "Bader charges", "method": {"name": "r²SCAN, with Bader's analysis of the density", "program": "our DFT code", "known_error": "In our tests on over 100 crystals, our DFT code's and VASP's mean charges of an element differed by 0.01 e in the median, and by about 0.3 e at most, in perchlorates, where our DFT code's match a calculation with all the electrons."}, "notes": ["A Bader charge is not an oxidation state: in a salt it's usually smaller, and in an alloy it also counts how the atoms share the space.", "Our own script averages the atoms' charges, and gives any maximum of the density on a bond between two like atoms of a non-metal or metalloid to those atoms.", "The remaining notes are on the crystal's structure and ground state.", "The gap of a halide in r²SCAN is typically 25 to 35% too narrow, by our tests."], "values": {"mean_charges_e": {"Ba": 1.71, "Ca": 1.69, "Zn": 1.51, "F": -0.83}, "mean_basin_volumes_Å3": {"Ba": 23.6, "Ca": 12.1, "Zn": 9.8, "F": 15.1}}, "structure": {"cell": {"a": 4.345, "b": 5.444, "c": 7.574, "alpha": 90.92, "beta": 85.96, "gamma": 87.83}, "sites": [["Ba", "1a", 0, 0, 0], ["Ca", "2i", 0.4488, 0.5117, 0.2677], ["Zn", "1b", 0, 0, 0.5], ["F", "2i", 0.0657, 0.3111, 0.7292], ["F", "2i", 0.1638, 0.171, 0.297], ["F", "2i", 0.3577, 0.7486, 0.5141], ["F", "2i", 0.4911, 0.7294, 1.0036]], "relaxed_in": "r²SCAN", "starting_structure": "a calculated one from the Alexandria database"}, "ground_state": {"method": "r²SCAN", "program": "our DFT code", "energy_above_hull_meV_per_atom": 115, "magnetic_order": "none"}, "run_times": {"this_property": ["Our DFT code, r²SCAN single point with Bader charges (12 atoms, 224 k-points): 10 s on 16 vCPUs (AMD EPYC)."]}}